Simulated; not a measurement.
{"material": "Mg₂Er on CdS(0001)", "family": "metallic compounds on III–V and II–VI semiconductors", "design": {"semiconductor": "CdS", "face": "(0001)", "contact": "Mg2Er"}, "name": "Mg₂Er on CdS(0001)", "semiconductor": "CdS", "semiconductor_face": "(0001)", "contact": "Mg2Er", "contact_structure": "relaxed from COD 1524755", "contact_space_group": "P6_3/mmc", "spin": "none, so any magnetic order is left out", "terminating_element": null, "segregated_element": null, "method": "Periodic cells of alternating semiconductor and contact, each with two interfaces and its own orientation of the contact, which takes the strain. The learned potential PET-MAD chose each cell's endings and arrangement. Our DFT code then relaxed all but the semiconductor's middle in r²SCAN (PAW, 480 eV). A barrier joins r²SCAN's Fermi level to the bulk's HSE06 band edges through the electrostatic potential in that middle, with spin–orbit coupling in the valence edge. It is the named face's, and the interface energy is the mean of that face's and the opposite one's. The interface energy is against the bulk semiconductor and the strained contact, whose strain energy is the learned potential's, at the chemical potentials given, which are in the middle of any range that is left free, and against the pure element for any added atoms. That with no reservoir has each cell at the potentials that favour it least, of those that the two crystals allow. A relaxation has settled once its forces are under 0.12 eV/Å and the next step promises under 0.03 eV, or once they are under 0.35 eV/Å and two steps have gained under 0.03 eV.", "check_against_measurements": {"summary": "This method failed its comparison with measurements on such contacts. Against 47 published barriers of cleanly laid contacts on III–V crystals, nearly all pure metals and two on an antimony-covered face, it was 0.30 eV off (root mean square), and 0.19 eV too low on average. The difference between two contacts on one crystal was 0.22 eV off, which is worse than the 0.17 eV of predicting none, though the difference between two semiconductors under one metal did beat that. These compounds, the ordered alloys and interface energies are unchecked. So these values are this method's, and aren't known to be a real contact's.", "properties": {}}, "known_limit": "Where our DFT code holds a lanthanide's 4f shell in the core, it uses pslibrary's PAW files with an added f projector. That projector was set by agreement with VASP, so a repeat in VASP isn't wholly independent.", "notes": ["on this polar face the barrier is rough, as the potential's slope in the semiconductor's middle is followed in a straight line to the face", "the 4f electrons of Er are held in the core, as for a trivalent atom", "every interface is clean and at 0 K; the search lets the outer 3 to 4 Å of each crystal mix, which for a reactive metal can take up most or all of the contact, as that may be only 11 Å thick", "the search is short and can miss the lowest arrangement, and the barriers have no image lowering or band bending", "the k-mesh is shifted to leave out the zone's centre, so states at a band's very edge aren't sampled; a negative barrier means that the Fermi level lies in the band, and its size is rough", "VASP supplied the band edges' small steps from the k-mesh to the true extrema, and the spin–orbit shift", "the learned potential was given Y in place of Er", "the search could add or remove outer atoms, so the element that meets the contact needn't be the one that usually ends this face", "the comparison with measurements above has no II–VI crystal; in a separate one, electron barriers on ZnS, ZnTe and CdTe were nearly 0.4 eV too low"], "caution": "Some of these results are doubtful; see the notes after them.", "electron_barrier_eV": -0.65, "hole_barrier_eV": 2.81, "hse06_band_gap_eV": 2.16, "interface_energy_J_per_m2": -2.18, "interface_energy_with_no_reservoir_J_per_m2": -1.52, "values_are": "means over the cells", "cells_without_a_result": 0, "barrier_standard_error_eV": 0.14, "barrier_standard_error_is": "from the 0.14 eV by which such a contact's cells usually scatter", "chemical_potentials_against_the_elements_eV": {"Cd": -0.81, "S": -0.81, "Mg": -0.06, "Er": -0.13}, "cells": [{"contact_face": "(0001)", "contact_strains_percent": [6.2, 6.2], "area_angstrom2": 105.4, "formula": "Cd49Er25Mg39S59", "electron_barrier_eV": -0.65, "hole_barrier_eV": 2.81, "interface_energy_J_per_m2": -2.18, "rough_electron_barrier_at_the_opposite_face_eV": 0.2, "depth_of_the_deepest_atom_whose_bonding_differs_from_the_bulks_angstrom": 6.8, "k_mesh": [4, 4, 1], "largest_force_eV_per_angstrom": 0.065, "relaxation_settled": true, "thickest_mixed_layer_angstrom": 4.6, "contact_atoms": 64, "contact_atoms_over_3.6_angstrom_from_the_semiconductors": 33, "structure_from_the_learned_potential": {"lattice_angstrom": [[-2.085, 10.835, 0.0], [-8.341, -7.223, 0.0], [-1.54, 1.073, 41.971]], "species": ["Mg", "Mg", "Mg", "Mg", "Mg", "Mg", "Mg", "Mg", "Mg", "S", "S", "S", "Mg", "S", "Cd", "S", "Er", "Er", "Mg", "Er", "Er", "Er", "S", "S", "S", "S", "Cd", "Cd", "Er", "Cd", "Mg", "Cd", "Cd", "Cd", "S", "S", "S", "S", "S", "S", "S", "Cd", "Cd", "Cd", "Cd", "Cd", "Cd", "Cd", "S", "S", "S", "S", "S", "S", "S", "Cd", "Cd", "Cd", "Cd", "Cd", "Cd", "Cd", "S", "S", "S", "S", "S", "S", "S", "Cd", "Cd", "Cd", "Cd", "Cd", "Cd", "Cd", "S", "S", "S", "S", "S", "S", "S", "Cd", "Cd", "Cd", "Cd", "Cd", "Cd", "Cd", "S", "S", "S", "S", "S", "S", "S", "Cd", "Cd", "Cd", "Cd", "Cd", "Cd", "Cd", "Cd", "S", "S", "S", "S", "S", "S", "Cd", "S", "Cd", "Cd", "Cd", "Cd", "Cd", "Er", "S", "Er", "S", "S", "S", "S", "S", "S", "Er", "Er", "S", "Mg", "Mg", "Er", "Mg", "Er", "Er", "Mg", "Mg", "Mg", "Mg", "Mg", "Mg", "Mg", "Mg", "Mg", "Er", "Er", "Er", "Mg", "Mg", "Mg", "Er", "Er", "Er", "Mg", "Mg", "Mg", "Mg", "Mg", "Mg", "Mg", "Mg", "Mg", "Er", "Er", "Er", "Mg", "Mg", "Mg", "Er", "Er", "Er"], "cartesian_positions_angstrom": [[-5.781, -0.84, -17.288], [-2.844, -0.37, -17.227], [-10.227, 3.862, -17.134], [-3.066, 8.056, -17.007], [-4.042, 5.223, -16.975], [-6.82, -4.23, -16.896], [-4.868, 2.028, -16.899], [-7.07, 4.241, -16.794], [-8.984, -1.457, -16.781], [-2.087, 3.878, -15.964], [-9.122, 0.872, -15.744], [-6.807, -2.159, -15.489], [-1.633, 1.515, -15.12], [-4.37, 6.719, -14.791], [-9.212, 4.464, -14.537], [-4.128, 1.402, -14.41], [-4.161, -1.859, -14.343], [-6.898, 1.832, -14.168], [-6.484, 5.3, -13.924], [-3.512, 4.072, -13.647], [-2.398, 8.207, -13.572], [-7.654, -2.857, -13.129], [-6.305, -0.453, -12.595], [-5.136, -3.612, -12.619], [-2.235, -1.071, -12.574], [-1.517, 5.844, -12.47], [-0.62, 1.555, -12.338], [-8.805, 3.032, -11.989], [-4.036, 0.632, -11.656], [-5.783, 3.447, -11.578], [-8.313, 0.277, -11.275], [-4.541, 6.005, -11.188], [-2.533, 3.272, -10.913], [-6.399, -5.273, -10.884], [-4.175, 0.062, -9.024], [-2.092, 10.825, -9.079], [-4.18, 7.278, -8.994], [-6.282, 3.661, -8.946], [-8.3, 0.036, -8.878], [-6.268, -3.666, -8.902], [-2.069, 3.671, -8.542], [-2.036, -1.12, -8.079], [-6.228, -1.218, -8.064], [-8.397, 2.494, -8.045], [-2.111, 6.167, -8.028], [-8.314, -4.942, -8.004], [-6.214, 6.065, -8.002], [-4.271, 2.442, -7.996], [-8.341, -4.816, -5.5], [-2.085, 6.019, -5.5], [-6.256, -1.204, -5.5], [-8.341, 2.408, -5.5], [-2.085, -1.204, -5.5], [-4.17, 2.408, -5.5], [-6.256, 6.019, -5.5], [-6.256, -3.612, -4.666], [-8.341, 0.0, -4.666], [-4.17, 0.0, -4.666], [-6.256, 3.612, -4.666], [0.0, 0.0, -4.666], [-2.085, 3.612, -4.666], [-4.17, 7.223, -4.666], [-6.256, -3.612, -2.112], [-8.341, 0.0, -2.112], [-4.17, 0.0, -2.112], [-6.256, 3.612, -2.112], [0.0, 0.0, -2.112], [-2.085, 3.612, -2.112], [-4.17, 7.223, -2.112], [-8.341, -4.816, -1.277], [-2.085, 6.019, -1.277], [-6.256, -1.204, -1.277], [-8.341, 2.408, -1.277], [-2.085, -1.204, -1.277], [-4.17, 2.408, -1.277], [-6.256, 6.019, -1.277], [-8.341, -4.816, 1.277], [-2.085, 6.019, 1.277], [-6.256, -1.204, 1.277], [-8.341, 2.408, 1.277], [-2.085, -1.204, 1.277], [-4.17, 2.408, 1.277], [-6.256, 6.019, 1.277], [-6.256, -3.612, 2.112], [-8.341, 0.0, 2.112], [-4.17, 0.0, 2.112], [-6.256, 3.612, 2.112], [0.0, 0.0, 2.112], [-2.085, 3.612, 2.112], [-4.17, 7.223, 2.112], [-6.256, -3.612, 4.666], [-8.341, 0.0, 4.666], [-4.17, 0.0, 4.666], [-6.256, 3.612, 4.666], [0.0, 0.0, 4.666], [-2.085, 3.612, 4.666], [-4.17, 7.223, 4.666], [-8.341, -4.816, 5.5], [-2.085, 6.019, 5.5], [-6.256, -1.204, 5.5], [-8.341, 2.408, 5.5], [-2.085, -1.204, 5.5], [-4.17, 2.408, 5.5], [-6.256, 6.019, 5.5], [-4.277, 0.872, 7.856], [-2.48, -0.92, 8.028], [-8.988, 2.226, 7.977], [-6.234, -0.947, 8.103], [-6.484, 6.116, 8.118], [-8.35, -4.943, 8.161], [-2.142, 5.641, 8.088], [-7.429, 3.883, 8.908], [-5.208, 2.854, 9.584], [-2.409, 3.032, 7.7], [-8.486, -0.08, 8.888], [-6.527, -3.34, 9.044], [-0.42, -0.087, 9.194], [-5.1, 8.184, 9.763], [-4.26, 5.337, 9.606], [-8.268, 4.472, 11.281], [-5.276, 1.17, 11.546], [-7.923, 0.577, 11.363], [-2.634, 2.097, 11.748], [-7.208, -2.962, 11.584], [-4.14, -1.219, 11.849], [-2.715, 10.041, 11.825], [-2.795, 5.616, 11.873], [-8.334, -5.212, 12.33], [-4.114, 7.792, 12.568], [-5.925, 3.0, 13.335], [-8.774, -1.331, 12.695], [-6.689, 5.397, 12.892], [-8.669, 2.453, 13.101], [-2.553, 0.12, 13.246], [-3.358, 3.73, 13.752], [-5.586, -2.383, 13.726], [-6.572, -5.324, 15.455], [-5.4, 6.303, 15.504], [-2.263, 6.816, 15.49], [-7.463, 0.038, 15.532], [-8.602, -2.942, 15.49], [-1.266, 1.43, 15.661], [-6.415, 3.109, 15.787], [-4.403, 0.717, 15.712], [-2.334, -1.688, 15.695], [-5.483, -2.273, 17.338], [-9.551, 2.53, 17.148], [-3.32, 3.792, 17.363], [-8.913, -1.084, 17.947], [-2.577, 0.15, 18.034], [-6.845, 5.067, 17.928], [-8.194, -4.681, 18.553], [-4.009, 7.378, 18.519], [-6.142, 1.324, 18.536], [-5.099, -4.008, 20.332], [-9.23, 0.803, 20.31], [-2.996, 2.025, 20.354], [-4.095, -1.108, 20.288], [-8.234, 3.702, 20.306], [-2.015, 4.914, 20.312], [-7.128, -1.674, 20.339], [-0.763, -0.519, 20.303], [-5.035, 4.356, 20.331], [-8.176, -4.697, 22.16], [-4.033, 7.369, 22.083], [-6.117, 1.436, 22.051], [-8.993, -1.138, 22.677], [-2.567, 0.037, 22.545], [-6.852, 4.955, 22.698], [-5.386, -2.29, 23.261], [-9.66, 2.493, 23.57], [-3.33, 3.818, 23.467]]}, "structure_relaxed_in_r2scan": {"lattice_angstrom": [[-2.085, 10.835, 0.0], [-8.341, -7.223, 0.0], [-1.528, 1.08, 41.894]], "species": ["Mg", "Mg", "Mg", "Mg", "Mg", "Mg", "Mg", "Mg", "Mg", "S", "S", "S", "Mg", "S", "Cd", "S", "Er", "Er", "Mg", "Er", "Er", "Er", "S", "S", "S", "S", "Cd", "Cd", "Er", "Cd", "Mg", "Cd", "Cd", "Cd", "S", "S", "S", "S", "S", "S", "S", "Cd", "Cd", "Cd", "Cd", "Cd", "Cd", "Cd", "S", "S", "S", "S", "S", "S", "S", "Cd", "Cd", "Cd", "Cd", "Cd", "Cd", "Cd", "S", "S", "S", "S", "S", "S", "S", "Cd", "Cd", "Cd", "Cd", "Cd", "Cd", "Cd", "S", "S", "S", "S", "S", "S", "S", "Cd", "Cd", "Cd", "Cd", "Cd", "Cd", "Cd", "S", "S", "S", "S", "S", "S", "S", "Cd", "Cd", "Cd", "Cd", "Cd", "Cd", "Cd", "Cd", "S", "S", "S", "S", "S", "S", "Cd", "S", "Cd", "Cd", "Cd", "Cd", "Cd", "Er", "S", "Er", "S", "S", "S", "S", "S", "S", "Er", "Er", "S", "Mg", "Mg", "Er", "Mg", "Er", "Er", "Mg", "Mg", "Mg", "Mg", "Mg", "Mg", "Mg", "Mg", "Mg", "Er", "Er", "Er", "Mg", "Mg", "Mg", "Er", "Er", "Er", "Mg", "Mg", "Mg", "Mg", "Mg", "Mg", "Mg", "Mg", "Mg", "Er", "Er", "Er", "Mg", "Mg", "Mg", "Er", "Er", "Er"], "cartesian_positions_angstrom": [[-5.788, -0.866, -17.294], [-2.844, -0.363, -17.24], [-10.239, 3.859, -17.155], [-3.066, 8.052, -16.943], [-4.085, 5.194, -16.907], [-6.82, -4.217, -16.842], [-4.902, 2.002, -16.913], [-7.103, 4.228, -16.798], [-8.967, -1.481, -16.777], [-2.085, 3.909, -15.926], [-9.105, 0.807, -15.706], [-6.773, -2.14, -15.46], [-1.644, 1.53, -15.138], [-4.333, 6.802, -14.816], [-9.245, 4.483, -14.587], [-4.131, 1.373, -14.437], [-4.118, -1.864, -14.362], [-6.887, 1.86, -14.221], [-6.503, 5.294, -13.93], [-3.543, 4.091, -13.649], [-2.4, 8.218, -13.577], [-7.622, -2.832, -13.155], [-6.336, -0.412, -12.62], [-5.126, -3.562, -12.668], [-2.249, -1.061, -12.565], [-1.523, 5.822, -12.487], [-0.602, 1.564, -12.39], [-8.757, 3.032, -12.097], [-4.073, 0.621, -11.714], [-5.837, 3.411, -11.538], [-8.32, 0.277, -11.283], [-4.604, 6.007, -11.238], [-2.547, 3.241, -10.97], [-6.412, -5.284, -10.926], [-4.167, 0.066, -9.074], [-2.086, 10.823, -9.05], [-4.19, 7.262, -8.993], [-6.248, 3.643, -8.874], [-8.307, 0.033, -8.882], [-6.251, -3.653, -8.897], [-2.045, 3.661, -8.582], [-2.044, -1.134, -8.11], [-6.217, -1.216, -8.089], [-8.385, 2.493, -8.067], [-2.119, 6.146, -8.048], [-8.294, -4.93, -8.027], [-6.22, 6.051, -8.021], [-4.223, 2.427, -8.014], [-8.341, -4.816, -5.5], [-2.085, 6.019, -5.5], [-6.256, -1.204, -5.5], [-8.341, 2.408, -5.5], [-2.085, -1.204, -5.5], [-4.17, 2.408, -5.5], [-6.256, 6.019, -5.5], [-6.256, -3.612, -4.666], [-8.341, 0.0, -4.666], [-4.17, 0.0, -4.666], [-6.256, 3.612, -4.666], [0.0, 0.0, -4.666], [-2.085, 3.612, -4.666], [-4.17, 7.223, -4.666], [-6.256, -3.612, -2.112], [-8.341, 0.0, -2.112], [-4.17, 0.0, -2.112], [-6.256, 3.612, -2.112], [0.0, 0.0, -2.112], [-2.085, 3.612, -2.112], [-4.17, 7.223, -2.112], [-8.341, -4.816, -1.277], [-2.085, 6.019, -1.277], [-6.256, -1.204, -1.277], [-8.341, 2.408, -1.277], [-2.085, -1.204, -1.277], [-4.17, 2.408, -1.277], [-6.256, 6.019, -1.277], [-8.341, -4.816, 1.277], [-2.085, 6.019, 1.277], [-6.256, -1.204, 1.277], [-8.341, 2.408, 1.277], [-2.085, -1.204, 1.277], [-4.17, 2.408, 1.277], [-6.256, 6.019, 1.277], [-6.256, -3.612, 2.112], [-8.341, 0.0, 2.112], [-4.17, 0.0, 2.112], [-6.256, 3.612, 2.112], [0.0, 0.0, 2.112], [-2.085, 3.612, 2.112], [-4.17, 7.223, 2.112], [-6.256, -3.612, 4.666], [-8.341, 0.0, 4.666], [-4.17, 0.0, 4.666], [-6.256, 3.612, 4.666], [0.0, 0.0, 4.666], [-2.085, 3.612, 4.666], [-4.17, 7.223, 4.666], [-8.341, -4.816, 5.5], [-2.085, 6.019, 5.5], [-6.256, -1.204, 5.5], [-8.341, 2.408, 5.5], [-2.085, -1.204, 5.5], [-4.17, 2.408, 5.5], [-6.256, 6.019, 5.5], [-4.367, 0.886, 7.891], [-2.483, -0.83, 8.015], [-8.978, 2.217, 7.96], [-6.252, -0.971, 8.069], [-6.46, 6.077, 8.133], [-8.348, -4.911, 8.136], [-2.158, 5.657, 8.078], [-7.38, 3.826, 8.947], [-5.14, 2.812, 9.639], [-2.42, 3.034, 7.702], [-8.479, -0.078, 8.924], [-6.492, -3.358, 9.113], [-0.391, -0.051, 9.228], [-5.011, 8.216, 9.734], [-4.235, 5.342, 9.617], [-8.315, 4.465, 11.262], [-5.248, 1.144, 11.647], [-7.867, 0.574, 11.37], [-2.612, 2.075, 11.818], [-7.206, -2.997, 11.607], [-4.13, -1.256, 11.802], [-2.706, 10.008, 11.801], [-2.764, 5.613, 11.82], [-8.327, -5.216, 12.401], [-4.094, 7.754, 12.585], [-5.933, 3.032, 13.292], [-8.759, -1.321, 12.739], [-6.7, 5.434, 12.838], [-8.669, 2.459, 13.067], [-2.552, 0.053, 13.256], [-3.38, 3.782, 13.719], [-5.55, -2.366, 13.726], [-6.579, -5.318, 15.44], [-5.419, 6.333, 15.483], [-2.29, 6.849, 15.477], [-7.449, 0.041, 15.512], [-8.608, -2.938, 15.472], [-1.282, 1.455, 15.669], [-6.421, 3.113, 15.744], [-4.421, 0.715, 15.673], [-2.334, -1.708, 15.69], [-5.498, -2.249, 17.367], [-9.586, 2.542, 17.162], [-3.336, 3.832, 17.348], [-8.923, -1.077, 17.901], [-2.6, 0.159, 18.019], [-6.844, 5.075, 17.905], [-8.215, -4.679, 18.551], [-3.996, 7.397, 18.532], [-6.116, 1.334, 18.505], [-5.122, -3.994, 20.293], [-9.226, 0.809, 20.285], [-2.984, 2.044, 20.34], [-4.112, -1.101, 20.269], [-8.235, 3.696, 20.282], [-2.018, 4.935, 20.278], [-7.135, -1.667, 20.296], [-0.752, -0.52, 20.264], [-5.019, 4.368, 20.293], [-8.147, -4.692, 22.144], [-4.045, 7.378, 22.051], [-6.108, 1.449, 21.992], [-8.996, -1.164, 22.63], [-2.545, 0.005, 22.496], [-6.854, 4.967, 22.647], [-5.389, -2.292, 23.184], [-9.671, 2.487, 23.55], [-3.332, 3.848, 23.401]]}}], "notes_on_the_results": {"notes": ["in cell 1 the two interfaces together are rich in the semiconductor's anions, as the search could choose among a face's endings and add atoms; a real contact with fewer to draw on could have another barrier", "at electron barriers under 0.18 eV the Fermi level is inside r²SCAN's own conduction band, whose electrons may hold the barrier up", "in its cell the two crystals have mixed, so the interface isn't abrupt: the barrier there is that of the mixed layer found, and not of the contact's own crystal and face, and the interface energy includes the heat of that reaction, as far as this thin cell and short search let it go", "the search could add or remove atoms at the chemical potentials given, as if from a reservoir, and the interface energy includes what that gained; had the two crystals been their only source, with pure elements left over, the same cells would give −1.52 J/m², or less if those elements reacted in turn", "the calculated gap is 0.2 to 0.4 eV narrower than the measured one"]}, "run_times": ["structure search with the learned potential PET-MAD (172 atoms): 811 s on 16 vCPUs (AMD EPYC).", "r²SCAN relaxation in our DFT code (172 atoms): 238 s on 16 vCPUs (AMD EPYC).", "r²SCAN single point in our DFT code (172 atoms): 868 s on 60 vCPUs (AMD EPYC)."]}